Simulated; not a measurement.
{"formula": "NiGe(BO3)2", "space_group": "R-3", "property": "orbital make-up of the electronic states", "method": {"name": "r²SCAN+U (U = 2.4 eV on Ni), with Löwdin's projections of the states", "program": "our DFT code", "known_error": "In our tests on eleven compounds of Cr to Ni, VASP's U, which acts on other orbitals than our DFT code's, gave the d states 1 to 9 points more of the valence edge, in one made the lowest empty state another band's, and moved the d states' centre up by up to 0.4 eV and the anion's p down by up to 0.6 in the five where those were compared, while another choice of orbitals often changes a share by 10 to 60% of itself."}, "notes": ["Our DFT code projects the states on free atoms' orbitals, made orthogonal by Löwdin's method, and our own script averages over energy, so counts and shares are approximate.", "A shell's centre is the mean energy of the middle 80% of its filled states, over all its element's atoms, and its marks are the means around their 10% and 90% points. Its count includes its share of the bonds, so a formally empty shell has one too.", "What a shell has below the lowest energy that is counted, as in the 2s bands of N, O and F, is left out, so its count can be short.", "Energies are from the valence-band top, and states are counted down to −12 eV, or −17 for Ge 4s. A shell may have gaps between its marks, so its centre is a mean and needn't be a level. Weight in a distant band can pull a mark far out, and the centre too.", "The U lowers the filled states of the shell that it acts on and raises the empty ones, so these figures depend on its size.", "The shares of the highest filled and the lowest empty state are means over any states that are degenerate with them. Those within 0.3 eV can differ, since a flatter band nearby can outweigh that state.", "The rest of the states lies in shells that aren't named, such as most elements' outer s, or in no orbital, as between the atoms. Most metals' empty p shells aren't projected on, so their neighbours' counts and shares take in part of that weight.", "The remaining notes are on the crystal's structure and ground state.", "In our tests on oxides of divalent Mn or Ni, the gap in r²SCAN with a U was mostly too narrow, by up to 1.8 eV.", "r²SCAN+U can choose the wrong magnetic order, or give one to a crystal that really has none."], "caution": "The crystal's structure or ground state is in some doubt; see the notes after the results.", "structure": {"cell": {"a": 4.568, "c": 14.249}, "sites": [["Ni", "3a", 0, 0, 0], ["Ge", "3b", 0, 0, 0.5], ["B", "6c", 0, 0, 0.2433], ["O", "18f", 0.0209, 0.3111, 0.2447]], "relaxed_in": "r²SCAN+U (U = 2.4 eV on Ni)", "starting_structure": "a calculated one from the Open Quantum Materials Database"}, "values": {"filled_shells": {"Ni 3d": {"electrons_per_atom": 8.2, "centre_eV": -2.18, "lower_mark_eV": -4.9, "upper_mark_eV": -0.6}, "Ge 4s": {"electrons_per_atom": 0.6, "centre_eV": -8.75, "lower_mark_eV": -9.3, "upper_mark_eV": -4.9}, "Ge 4p": {"electrons_per_atom": 1.0, "centre_eV": -5.71, "lower_mark_eV": -7.3, "upper_mark_eV": -2.5}, "B 2p": {"electrons_per_atom": 1.0, "centre_eV": -4.97, "lower_mark_eV": -7.1, "upper_mark_eV": -2.0}, "O 2p": {"electrons_per_atom": 5.0, "centre_eV": -3.3, "lower_mark_eV": -6.9, "upper_mark_eV": -0.6}}, "shares_within_0.3_eV_of_the_valence_band_top_percent": {"O 2p": 77, "Ni 3d": 20, "B 2p": 1, "the rest": 2}, "shares_within_0.3_eV_of_the_conduction_band_bottom_percent": {"Ni 3d": 84, "O 2p": 8, "B 2p": 2, "Ge 4s": 2, "the rest": 4}, "shares_of_the_highest_filled_state_percent": {"O 2p": 80, "Ni 3d": 17, "the rest": 2}, "shares_of_the_lowest_empty_state_percent": {"Ni 3d": 80, "Ge 4s": 6, "O 2p": 5, "B 2p": 1, "Ge 4p": 1, "the rest": 7}, "other_spins_edge_below_the_valence_band_top_eV": 0.13, "other_spins_edge_above_the_conduction_band_bottom_eV": 0.56, "top_and_bottom_have_opposite_spins": true}, "ground_state": {"method": "r²SCAN+U", "program": "our DFT code", "energy_above_hull_meV_per_atom": 0, "magnetic_order": "ferromagnetic", "kind_of_order_is_decided_in_this_method": false}, "notes_on_the_results": {"notes": ["The remaining notes are on the crystal's structure and ground state.", "The magnetic order is undecided, since the lowest states are too close to rank with confidence.", "The gap depends on the order: in r²SCAN+U and on the same k-points, another state, with opposed spins and no net moment, has a gap that is 0.15 eV wider."]}, "run_times": {"this_property": ["Our DFT code, r²SCAN+U single point with density of states (10 atoms, 7×7×7 k-mesh, 15×15×15 k-mesh for the density of states, spin-polarised): 23 s on 16 vCPUs (AMD EPYC)."]}}